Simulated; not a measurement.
{"formula": "Rb2LiPbBr5", "space_group": "Cmc2_1", "property": "refractive index and optical absorption", "method": {"name": "r²SCAN with spin–orbit coupling, by independent particles, with the shift that would give HSE06's gap without the coupling, and without excitons, local fields or phonons", "program": "dft", "known_error": "In our tests it missed 15 measured gaps of compounds of Tl, Pb or Bi by 0.4 eV on average, mostly too low, and eight refractive indices were 4% too high."}, "notes": ["Each transition is smeared by 0.1 eV, which limits how well an onset is placed.", "In our tests on five halides of Tl or Pb, HSE06's gap with the coupling was 0.4 to 1.0 eV narrower than the measured one.", "The remaining notes are on the crystal's structure and ground state.", "Without spin–orbit coupling, the gap in r²SCAN+rVV10 of a halide of Tl or Pb is typically about 10% too narrow.", "With spin–orbit coupling a gap in r²SCAN+rVV10 is usually too narrow, so it needn't be nearer the real one than the gap without."], "caution": "The crystal's structure or ground state is in some doubt; see the notes after the results.", "structure": {"cell": {"a": 4.516, "b": 19.106, "c": 13.858}, "sites": [["Rb", "4a", 0, 0.1072, 0], ["Rb", "4a", 0, 0.1274, 0.3585], ["Li", "4a", 0, 0.4539, 0.2578], ["Pb", "4a", 0, 0.1984, 0.662], ["Br", "4a", 0, 0.037, 0.6728], ["Br", "4a", 0, 0.2905, 0.0157], ["Br", "4a", 0, 0.3157, 0.3126], ["Br", "4a", 0, 0.3507, 0.6775], ["Br", "4a", 0, 0.4931, 0.9176]], "relaxed_in": "r²SCAN+rVV10", "starting_structure": "a calculated one from the Alexandria database"}, "values": {"refractive_index_at_long_wavelengths": 1.88, "electronic_permittivity": 3.55, "refractive_index_at_589_nm": 1.96, "refractive_index_at_589_nm_by_polarisation": {"along a": 1.97, "along b": 1.98, "along c": 1.91}, "birefringence_at_long_wavelengths": 0.056, "birefringence_at_589_nm": 0.071, "abbe_number": 16, "onset_of_direct_absorption_at_1_per_μm_eV": 3.4, "onset_above_band_gap_eV": 0.11, "onset_of_direct_absorption_at_10_per_μm_eV": 3.9, "direct_absorption_at_589_nm_per_μm": 0, "efficiency_of_an_ideal_solar_cell_0.5_μm_thick_by_direct_absorption_percent": 1.6}, "ground_state": {"method": "r²SCAN+rVV10", "program": "dft", "energy_above_hull_meV_per_atom": 8, "magnetic_order": "none"}, "notes_on_the_results": {"notes": ["Every transition is moved up by 0.46 eV, which without the coupling would make the least direct gap 3.90 eV, as in HSE06. The coupling narrows r²SCAN's least direct gap by 0.53 eV, to 2.91 eV, which the shift makes 3.37 eV. It narrows r²SCAN's band gap by 0.54 eV, and the same change turns the 3.83 eV in HSE06 into 3.29 eV.", "The polarisations' onsets lie close together: their spread, from where one reaches 1 per μm to where all do, is 0.07 eV.", "Up to 10 eV, the mean ε₂, smoothed by 0.1 eV, has peaks of 2.2 at 4.4 eV, 3.3 at 5.2 eV, 3.3 at 6.5 eV and 4.0 at 9.2 eV.", "Without the coupling, by the same functional and shift, absorption would reach 1 per μm at 4.07 eV, which is 0.24 eV above its band gap of 3.83 eV; the spread between polarisations would be 0.57 eV; the index at 589 nm would be 1.91; the Abbe number would be 21.2; a film's efficiency would be 0.0%.", "The remaining notes are on the crystal's structure and ground state.", "The crystal's relaxation moved far from the starting structure."]}, "run_times": {"this_property": ["r²SCAN single point, 2 runs (18 atoms): 13 s (20 k-points) and 27 s (80 k-points) on 4 vCPUs (AMD EPYC).", "r²SCAN single point with band energies (18 atoms, 20 k-points, bands at 54 k-points): 17 s on 16 vCPUs (AMD EPYC).", "r²SCAN single point with band energies, 2 runs (18 atoms, 20 k-points): 20 s (bands at 13 k-points) and 64 s (bands at 14 k-points) on 4 vCPUs.", "HSE06 single point with band energies (18 atoms, 10 k-points, bands at 5 k-points): 16 s on 16 vCPUs (AMD EPYC).", "r²SCAN+SOC single point with band energies (18 atoms, 20 k-points, with a search for the band edges over many further k-points): 22 s on 16 vCPUs (AMD EPYC).", "r²SCAN+SOC single point with independent-particle optics (18 atoms, 24 k-points, 648-point k-mesh for the optics, 346 bands): 21 min on 16 vCPUs (Intel Xeon).", "r²SCAN single point with independent-particle optics (18 atoms, 24 k-points, 648-point k-mesh for the optics, 173 bands): 2.2 min on 16 vCPUs (Intel Xeon).", "r²SCAN single point with independent-particle optics (18 atoms, 24 k-points, 173 bands, k·p interpolation between the k-points): 75 s on 4 vCPUs (AMD EPYC).", "Together these used 6.6 vCPU-hours."]}}